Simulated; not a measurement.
{"formula": "Y3MgCu2AgIn2", "space_group": "Amm2", "property": "orbital make-up of the electronic states", "method": {"name": "r²SCAN, with Löwdin's projections of the states", "program": "our DFT code", "known_error": "In our tests on 61 crystals, our DFT code and VASP agreed within 0.05 eV on a centre and 1 point on a share nine times in ten, but another choice of orbitals often changes a share by 10 to 60% of itself, and typically moves a centre by 0.1 eV, or by 0.3 for an early metal's d and 0.7 for a metal's p."}, "notes": ["Our DFT code projects the states on free atoms' orbitals, made orthogonal by Löwdin's method, and our own script averages over energy, so counts and shares are approximate.", "A shell's centre is the mean energy of the middle 80% of its filled states, over all its element's atoms, and its marks are the means around their 10% and 90% points. Its count includes its share of the bonds, so a formally empty shell has one too.", "Energies are from the Fermi level, and states are counted down to −12 eV, or −17 for Y 4d, In 5s and In 5p. A shell may have gaps between its marks, so its centre is a mean and needn't be a level. Weight in a distant band can pull a mark far out, and the centre too.", "Densities of states are of both spins, and are converged to about 5%, except beside narrow peaks and in dips. Those at the Fermi level are averaged over about 0.1 eV, so beside a steep edge they take in its tail.", "The rest of the states lies in shells that aren't named, such as most elements' outer s, or in no orbital, as between the atoms. Most metals' empty p shells aren't projected on, so their neighbours' counts and shares take in part of that weight.", "The d shell of Y is wide enough to take in part of the neighbours' states, so its weight in the filled states and at the Fermi level can be too high.", "These states are calculated without spin–orbit coupling, which would split In 5p."], "structure": {"cell": {"a": 4.057, "b": 12.989, "c": 7.471}, "sites": [["Y", "2a", 0, 0, 0], ["Y", "4d", 0, 0.2084, 0.3791], ["Mg", "2b", 0.5, 0, 0.3341], ["Cu", "4e", 0.5, 0.1653, 0.0855], ["Ag", "2a", 0, 0, 0.5804], ["In", "4e", 0.5, 0.1308, 0.7139]], "relaxed_in": "r²SCAN", "starting_structure": "a calculated one from the Open Quantum Materials Database"}, "values": {"filled_shells": {"Y 4d": {"electrons_per_atom": 2.2, "centre_eV": -1.79, "lower_mark_eV": -4.9, "upper_mark_eV": -0.2}, "Cu 3d": {"electrons_per_atom": 9.7, "centre_eV": -3.11, "lower_mark_eV": -3.4, "upper_mark_eV": -2.7}, "Ag 4d": {"electrons_per_atom": 9.7, "centre_eV": -5.54, "lower_mark_eV": -6.1, "upper_mark_eV": -4.9}, "In 5s": {"electrons_per_atom": 1.2, "centre_eV": -5.87, "lower_mark_eV": -7.8, "upper_mark_eV": -2.1}, "In 5p": {"electrons_per_atom": 2.7, "centre_eV": -2.3, "lower_mark_eV": -5.4, "upper_mark_eV": -0.4}}, "states_at_the_fermi_level_per_eV_per_atom": 0.66, "mean_states_per_eV_per_atom_in_ranges_from_the_fermi_level": {"−1.5 to 0 eV": 0.59, "−0.3 to 0 eV": 0.67, "0 to 0.3 eV": 0.56, "0 to 1.5 eV": 0.51}, "shares_at_the_fermi_level_percent": {"Y 4d": 54, "In 5p": 19, "Cu 3d": 3, "In 5s": 1, "Ag 4d": 1, "the rest": 22}, "states_at_the_fermi_level_per_eV_per_atom_of_its_element": {"Y 4d": 1.08, "Cu 3d": 0.094, "Ag 4d": 0.046, "In 5s": 0.034, "In 5p": 0.56}}, "ground_state": {"method": "r²SCAN", "program": "our DFT code", "energy_above_hull_meV_per_atom": 37, "magnetic_order": "none"}, "notes_on_the_results": {"notes": ["Within 1.5 eV of the Fermi level the density of states, per eV and atom and averaged over about 0.1 eV, is highest (0.88) at the upper end of that range. Within 1.5 eV of the Fermi level it is lowest (0.41) at −1.05 eV."]}, "run_times": {"this_property": ["Our DFT code, r²SCAN single point with density of states (9 atoms, 324 k-points, 1,600-point k-mesh for the density of states): 48 s on 16 vCPUs (AMD EPYC)."]}}